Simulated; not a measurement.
{"step": "Ni(tmeda)Cl2* + SiH3* → Ni(tmeda)Cl* + SiH3Cl*", "abbreviations": {"tmeda": "tetramethylethylenediamine, C6H16N2"}, "face": "NiSi(010)", "about": "Part of a network of reactions for the thermal atomic layer deposition of NiSi on itself. The slab was cut from the crystal at rev-vdW-DF2's lattice (a = 5.156, b = 3.364, c = 5.600 Å), and is 6.7 Å thick, with its lowest 40% of atoms held and Ni and Si outermost. In rev-vdW-DF2 its surface energy is 16% above that of the lowest face that was tried, (111), at chemical potentials midway between those of the film's equilibria with its two neighbouring solids. In rev-vdW-DF2's tests of this slab with Cl, CO and an adatom, a finer k-mesh than the energies' moved an energy of adsorption by up to 0.01 eV (0.9%), a wider cell (where the site was the same) by 0.05 eV (3.9%), and more held layers by 0.03 eV (2.3%), where the percentages are of those energies' mean size. Large adsorbates in the wide cell also shift the top atoms sideways, by up to 0.5 Å, which those tests don't cover. ", "method": "Plane-wave PAW DFT in our DFT code. rev-vdW-DF2 made the structures and vibrations, from starts that learned potentials proposed, and r²SCAN+rVV10, optB88-vdW and RPBE are single points on those structures. optB88-vdW is close kin to rev-vdW-DF2, so their agreement shows little, and RPBE has no dispersion, so it binds large fragments too weakly. A star marks what is adsorbed. Each fragment is alone in its cell on a clean face, where a film that grows is crowded and rough. Energies are electronic, with no zero-point energy unless they say so. The slab is Ni60Si60, with its lowest 48 atoms held, in a cell of 1.73 nm² by 25 Å, with a dipole correction. Its k-mesh is 2×2 shifted for structures and 3×3 shifted for energies, which are extrapolated from a Gaussian smearing of 0.2 eV. Each energy had a search for lower electronic states. rev-vdW-DF2's also tested for a magnet, and the other methods have spin only where it found one. Wavenumbers are with the slab held still, so by the reduced mass the stretch of a bond to one of its atoms is too low, by up to about half where that atom is much the lighter. Reactants and products are each at their lowest found, and apart, from runs that aren't among those timed here. For a metal complex that any cycle doses, a whole silane, H2, O2, O3 and N2O, that is only among the forms in which it lands from the gas. Atoms count as bonded within 1.22 times the sum of their covalent radii plus 0.1 Å, and hollows of different stacking aren't told apart.", "search": "The learned potential PET-MAD began 18 scans and 40 guesses with the bonds half made, and refined the lowest, which it also tried at 24 other places. Another learned potential climbed from 32 copies of the lowest tops. DFT tried 2 of the lowest paths, and a lower one may exist. Moves between sites and conformers are taken to be faster than the step. One calculator jumped between all these structures, which is the likely cause of any warning on its trajectory's energy.", "known_errors": ["Against 15 barriers of small molecules on Ru, Rh, Ir and NiAl, derived from measurements (three are those of functionals that match molecular beams, one of them RPBE), the mean absolute error was 0.41 eV (46% of the mean size) in rev-vdW-DF2, 0.50 (55%) in r²SCAN+rVV10, 0.35 (39%) in optB88-vdW and 0.16 (18%) in RPBE. On average rev-vdW-DF2 put the 7 from the gas 0.56 eV (77%) too low, the 5 splittings on the surface 0.29 eV (31%) too low and the 3 recombinations 0.28 eV (22%) too high. In rev-vdW-DF2, 29 differences between them of over 0.2 eV (0.87 on average) were 58% off, and 86% had the right sign. So rev-vdW-DF2 missed our pass mark (0.2 eV and 25%, with differences under 50% off and 85% right in sign). RPBE met it. Trends between faces are barely tested. No measured case had a halogen, a precursor or a large ligand, or was on Mo or a silicide.", "In all 26 whole reactions that were checked against tabulated enthalpies (of metal halides, carbonyls and RuO₄), all four methods put the way from the gaseous precursor to the film too far uphill, by a mean 1.6 to 1.9 eV a molecule (47% to 57% of the mean size). Their spread doesn't show this error, and how it's shared among the steps is unknown.", "A random 162 steps were searched again on PET-MAD alone, about three times as hard and from another seed. In rev-vdW-DF2 its top was over 0.1 eV lower (about 14% of a typical barrier) in 24, and that much higher in 11. Only 10 of the lower ones were converged saddles that lead to the products, and those were at most 0.5 eV lower.", "As a test of the program alone, VASP made r²SCAN+rVV10 single points on the same structures for 1099 steps of smaller fragments without spin. Its barriers differed from our DFT code's by a mean 0.004 eV (0.6% of their mean size), and by at most 0.03."], "outcome": "On the lowest proposed path DFT couldn't converge this step's saddle, so the barrier is only an estimate, which may be too high or too low. The top is no stationary point: DFT relaxed it with its reacting coordinates held where PET-MAD's path was highest, and with springs on any other bond within the adsorbate that was about to part. ", "reaction_energy_eV": {"rev-vdW-DF2": -0.2, "r²SCAN+rVV10": -0.21, "optB88-vdW": -0.15, "RPBE": -0.19, "range": "0.06 eV, 32% of their mean size (0.06 eV without RPBE)", "signs": "agree"}, "in_rev-vdW-DF2": {"apart": {"Ni(tmeda)Cl2*": "Ni to 2 Si; Cl to 1 Ni (×2)", "SiH3*": "Si to 1 Ni and 1 Si; H to 1 Ni", "Ni(tmeda)Cl*": "Ni to 2 Si; Cl to 1 Ni", "SiH3Cl*": "Si to 2 Ni; H to 1 Ni (×2)"}, "at_the_top": {"bonds_to_the_slab_Å": {"Ni1–Si(s)": [2.32, 2.38], "Cl26–Ni(s)": [2.32], "Cl27–Ni(s)": [2.38, 2.46], "Si28–Ni(s)": [2.35, 2.37], "Si28–Si(s)": [2.4], "H30–Si(s)": [1.66], "H31–Ni(s)": [1.6]}, "own_bonds_Å": {"C2–N6": 1.47, "N6–C7": 1.47, "N6–C11": 1.48, "C11–C14": 1.52, "Ni1–N17": 2.18, "C14–N17": 1.49, "N17–C18": 1.49, "N17–C22": 1.48, "Ni1–Cl26": 2.31, "Ni1–Cl27": 2.51, "Si28–H29": 1.5, "Si28–H30": 1.77, "Si28–H31": 1.7}, "bader_charge_e": -0.84, "bader_charges_e": {"Ni1": 0.33, "C2": 0.3, "N6": -0.93, "C7": 0.31, "C14": 0.3, "N17": -0.92, "C18": 0.29, "C22": 0.28, "Cl26": -0.53, "Cl27": -0.56, "Si28": 1.45}, "work_function_eV": {"clean": 5.02, "with_it": 3.91}, "d_band_centre_of_the_bonded_atoms_when_clean_eV": -1.77, "largest_move_of_a_slab_atom_Å": 0.25, "wavenumbers_cm-1": "23 52 56 67 84 93 110 114 135 144 165 186 194 196 208 214 217 222 235 253 261 271 273 281 295 321 369 378 424 434 447 456 493 534 571 622 661 762 779 814 909 939 980 993 1005 1024 1055 1079 1082 1102 1104 1142 1163 1189 1217 1232 1253 1268 1277 1335 1368 1386 1390 1410 1418 1421 1428 1429 1431 1439 1439 1448 1450 1453 1455 1494 2091 2858 2873 2879 2888 2892 2904 2956 2972 2984 2991 2998 3004 3048 3055 3056 3068"}}, "notes": ["Whatever has over nine atoms other than H is in a wider cell than the rest. Each energy is taken against its own cell's clean slab.", "Another path has a saddle in rev-vdW-DF2, at +0.48 eV from this top."], "doubts": ["Some of these results are doubtful; see the notes after them."], "notes_on_the_results": {"doubts": ["SiH3* has a pose 0.10 eV lower in rev-vdW-DF2 that counts as broken, though its Si–H distance is only 2.08 Å, so its energy depends on where a bond is taken to end."]}, "run_times": ["a search for a fragment's poses with the learned potential PET-MAD (147 atoms): 2,818 s on 16 vCPUs (AMD EPYC).", "a search for a step's saddles with the learned potential PET-MAD (151 atoms): 5,239 s on 16 vCPUs (Intel Xeon).", "rev-vdW-DF2 search for a saddle and its ends in our DFT code, with the learned potential PET-MAD choosing the steps, 2 runs (151 atoms): 1,380 to 4,664 s each on 16 vCPUs (AMD EPYC).", "rev-vdW-DF2 relaxation of a slab in our DFT code (120 atoms): 128 s on 16 vCPUs (Intel Xeon).", "rev-vdW-DF2 single point on a slab in our DFT code, with a search for lower electronic states, 2 runs (120 atoms): 95 to 746 s each on 16 vCPUs (Intel Xeon).", "r²SCAN+rVV10 single point on a slab in our DFT code, with a search for lower electronic states, 2 runs (120 to 151 atoms): 422 to 472 s each on 16 vCPUs (AMD EPYC, Intel Xeon).", "optB88-vdW single point on a slab in our DFT code, with a search for lower electronic states, 2 runs (120 to 151 atoms): 124 to 543 s each on 16 vCPUs (AMD EPYC, Intel Xeon).", "RPBE single point on a slab in our DFT code, with a search for lower electronic states, 2 runs (120 to 151 atoms): 100 to 119 s each on 16 vCPUs (AMD EPYC, Intel Xeon).", "searches for saddles and their ends with a learned potential, and not DFT (151 atoms): 31 s on one shared H100.", "rev-vdW-DF2 single point on a slab in our DFT code, with a search for lower electronic states (151 atoms): 492 s on 32 vCPUs (AMD EPYC).", "rev-vdW-DF2 force constants of an adsorbate by finite differences in our DFT code, 6 runs (151 atoms): 2,001 to 5,852 s each on 16 vCPUs (AMD EPYC, Intel Xeon)."]}